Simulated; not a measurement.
{"formula": "SiTe2", "space_group": "I-42d", "property": "refractive index and optical absorption", "method": {"name": "r²SCAN+rVV10 by independent particles, moved to HSE06's gap, without excitons, local fields, phonons or spin–orbit coupling", "program": "dft", "known_error": "In our tests on 54 crystals with direct gaps over 1.2 eV, it missed the refractive index measured below the gap by 3% on average, while Abbe numbers were about a quarter too high, and absorption near the edge was often only half the measured."}, "notes": ["If p, d or f levels of Te form a band edge, spin–orbit coupling mixes them, which can brighten a weak or forbidden transition, though not one that parity forbids.", "The onsets share the error of HSE06's gap. In our tests on 150 semiconductors to which it gave 1 to 4 eV, HSE06 missed the measured gap by 0.3 eV on average, and was up to about 1 eV too narrow in ionic ones.", "Coordinates of k are in the reciprocal axes of the conventional cell.", "The remaining notes are on the crystal's structure and ground state.", "Without spin–orbit coupling, a narrow gap in r²SCAN+rVV10 of a compound of Sb, Te, Hg or Tl can be too wide as well as too narrow.", "With spin–orbit coupling a gap in r²SCAN+rVV10 is usually too narrow, so it needn't be nearer the real one than the gap without."], "caution": "Some of these results are doubtful; see the notes after them.", "structure": {"cell": {"a": 6.337, "c": 9.912}, "sites": [["Si", "4a", 0, 0, 0], ["Te", "8d", 0.2403, 0.25, 0.125]], "relaxed_in": "r²SCAN+rVV10", "starting_structure": "a calculated one from the Open Quantum Materials Database"}, "values": {"refractive_index_at_long_wavelengths": 2.89, "electronic_permittivity": 8.37, "refractive_index_at_589_nm": 3.32, "refractive_index_at_589_nm_by_polarisation": {"across c": 3.37, "along c": 3.22}, "birefringence_at_long_wavelengths": 0.147, "birefringence_at_589_nm": 0.146, "abbe_number": null, "onset_of_direct_absorption_at_1_per_μm_eV": 2.4, "onset_above_band_gap_eV": 0.84, "onset_of_direct_absorption_at_10_per_μm_eV": 2.67, "direct_absorption_at_589_nm_per_μm": 0, "efficiency_of_an_ideal_solar_cell_0.5_μm_thick_by_direct_absorption_percent": 9.3}, "ground_state": {"method": "r²SCAN+rVV10", "program": "dft", "energy_above_hull_meV_per_atom": 3, "magnetic_order": "none"}, "notes_on_the_results": {"notes": ["Every transition is moved up by 0.43 eV, which makes the least direct gap 2.15 eV, as in HSE06. The band gap in HSE06 is 1.56 eV, and without phonons nothing is absorbed between the two.", "The transition across r²SCAN+rVV10's least direct gap, at a point near k = (0.21, 0, 1), is weak: its Kane energy 2|p|²/m is 0.01 eV, as a mean over polarisations (0.01 across c and 0.03 along c). The first transition at that point whose mean Kane energy is 1 eV or more lies 1.21 eV higher.", "The polarisations' onsets lie close together: their spread, from where one reaches 1 per μm to where all do, is 0.08 eV.", "Up to 9 eV, the mean ε₂, smoothed, has a peak of 15 at 4.8 eV.", "The mean index rises by 0.6473 from 656 to 486 nm, for an Abbe number of 3.6, which doesn't count, since the crystal absorbs at or near those wavelengths.", "Sunlight (AM1.5G) offers 27.0 mA/cm² above the band gap of 1.56 eV, of which a film 500 nm thick on a mirror, with no reflection at its front, absorbs 8.2 by direct transitions. With only the radiative loss of a perfect absorber with that gap, a film's efficiency would be 9.3%. With so indirect a gap a real film also absorbs with a phonon's help, as silicon does, and could be far more efficient.", "Spin–orbit coupling, which is left out, narrows the least direct gap by 0.20 eV, and may move the onsets by as much. The absorption at 589 nm could then be much stronger."]}, "run_times": {"this_property": ["HSE06 single point with band energies (6 atoms, 75 k-points, bands at 4 k-points): 25 s on 16 vCPUs (AMD EPYC).", "r²SCAN+rVV10 single point with independent-particle optics, 2 runs (6 atoms, 5×5×5 k-mesh): 24 s (1 k-point for the optics, 13 empty bands) and 66 s (35 empty bands) on 4 vCPUs (AMD EPYC).", "Together these used 13 vCPU-minutes."]}}